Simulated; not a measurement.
{"formula": "Sr2TbRuO6", "space_group": "P2_1/c", "property": "altermagnetism and spin splitting", "method": {"name": "r²SCAN", "program": "our DFT code", "known_error": "Its classing of a given order agreed with a second analysis for all 137 antiferromagnets in our tests, and r²SCAN overstated the largest splitting by 40% in the one metal that we set against photoemission (Yang et al., arXiv:2405.12575)."}, "notes": ["A mean splitting is over a k-mesh with points where symmetry allows no splitting, which in our tests made it typically 5% too low, and can hide most of a small one.", "The class leaves out the moments of the 4f electrons that are held in the core, and so holds only while those have no order of their own.", "The remaining notes are on the crystal's structure and ground state.", "Tb is calculated as trivalent, with its 4f electrons held in the core, so their moment and levels are left out. Its PAW file is pslibrary's, regenerated with an added f projector that was set by agreement with VASP.", "Tb's filled 4f level can really lie above the anions' bands, and narrow the gap greatly.", "r²SCAN can choose the wrong magnetic order, or give one to a crystal that really has none."], "caution": "Some of these results are doubtful; see the notes after them.", "structure": {"cell": {"a": 5.777, "b": 5.828, "c": 9.99, "beta": 124.94}, "sites": [["Sr", "4e", 0.259, 0.0357, 0.7507], ["Tb", "2a", 0, 0, 0], ["Ru", "2d", 0.5, 0, 0.5], ["O", "4e", 0.1931, 0.019, 0.2677], ["O", "4e", 0.2703, 0.698, 0.0386], ["O", "4e", 0.3459, 0.23, 0.0408]], "relaxed_in": "r²SCAN", "starting_structure": "a measured one from the Crystallography Open Database"}, "values": {"is_altermagnet_without_4f_moments": true, "largest_spin_moment_within_a_sphere_without_4f_moments_μB": 1.6, "wave_type": "d", "mean_splitting_in_the_top_1_eV_of_filled_states_eV": 0.015, "mean_splitting_in_the_bottom_1_eV_of_empty_states_eV": 0.009, "largest_splitting_in_those_filled_states_eV": 0.123, "is_clearly_below_other_sorts_of_order": false, "best_other_order_less_best_altermagnet_meV_per_magnetic_atom": -0.6}, "ground_state": {"method": "r²SCAN", "program": "our DFT code", "energy_above_hull_meV_per_atom": 0, "magnetic_order_without_4f_moments": "antiferromagnetic"}, "notes_on_the_results": {"notes": ["These values belong to the calculated collinear order, which may well not be the real one, and another order would have others. With no atom moved, an order that alternates from cell to cell lies 0.6 meV per Ru lower than the order that the search found.", "In the calculated order, spins are opposed in 2/3 of the Ru–Ru pairs at 5.78 Å and in all at 5.81 Å. The real crystal's pattern can be another.", "It is an altermagnet, of d-wave type. No translation or inversion takes one spin's atoms to the other's, but a twofold screw rotation does. So the two spins' bands are split, with a sign that changes across two surfaces through Γ. Of the orders that were searched, the best that isn't an altermagnet lies within 0.5 meV per Ru of it, which is too close to rank. That compares the best order of each sort on the structure and k-points of the search's rougher runs, and so leaves out what each gains by relaxing. The two oppose about the same shares of the near pairs of spins, so a list of orders by those shares may show them as one. An order that alternates from cell to cell is no altermagnet. For each of the 7 distinct ways to double the cell, the one that is most like this order was also run, with no atom moved from this order's own relaxed structure. The lowest of those, which alternates across the (110) planes, lies 0.6 meV per Ru lower. The energy that is given for the best other order counts the lowest of the doubled cells too.", "The splittings leave out spin–orbit coupling, and are between each band and the same band of the other spin at its k-point. The largest splitting found in the top 1 eV of the filled states is 0.12 eV, between −0.98 and −0.86 eV from the valence top, at a point near k = (0.3, 0.3, 0.07). Bands are paired in order of energy, which understates a splitting where they cross. Here k is in the reciprocal axes of the conventional cell.", "The remaining notes are on the crystal's structure and ground state.", "Without a U, the gap in r²SCAN of a compound with moments on an open d shell can be several times too narrow.", "The ground state leaves out spin–orbit coupling, which is strong on Ru, and can change or remove the moments, and with them the order and any gap."]}, "run_times": {"this_property": ["Our DFT code, r²SCAN single point, 8 runs (spin-polarised): from 17 s (20 atoms, 64 k-points) to 86 s (40 atoms, 32 k-points) on 16 vCPUs (AMD EPYC), summing to 5.0 min."]}}